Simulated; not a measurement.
{"formula": "C6H10Br4FeN2", "space_group": "P2_1/m", "property": "band gap", "method": {"name": "HSE06, without phonons or spin–orbit coupling", "program": "dft", "known_error": "In our tests on 44 magnetic insulators of 3d metals, HSE06 missed the measured gap, mostly an edge of absorption, by 0.7 eV on average, and was usually too wide."}, "notes": ["Whether the gap is direct is judged in the zone of the magnetic cell, which is twice as large as the crystal's primitive cell and folds its bands.", "HSE06 can hold up moments and open a false gap in a compound that is really a metal, as many with one d electron or a mixed valence are.", "The remaining notes are on the crystal's structure and ground state.", "r²SCAN+rVV10 can choose the wrong magnetic order, or give one to a crystal that really has none."], "structure": {"cell": {"a": 6.499, "b": 13.964, "c": 6.681, "beta": 91.95}, "sites": [["N", "4f", 0.1449, 0.016, 0.1442], ["H", "4f", 0.0448, 0.1744, 0.3486], ["H", "4f", 0.2259, 0.6545, 0.6736], ["H", "4f", 0.0658, 0.5785, 0.5243], ["H", "4f", 0.2553, 0.0272, 0.2533], ["H", "4f", 0.3384, 0.5751, 0.9875], ["Fe", "2e", 0.308, 0.25, 0.7955], ["C", "4f", 0.043, 0.5586, 0.8389], ["C", "4f", 0.0758, 0.6201, 0.6631], ["C", "4f", 0.1881, 0.5422, 0.9873], ["Br", "2e", 0.4257, 0.25, 0.1326], ["Br", "2e", 0.9479, 0.25, 0.8033], ["Br", "4f", 0.4203, 0.1086, 0.6323]], "relaxed_in": "r²SCAN+rVV10", "starting_structure": "a measured one from the Crystallography Open Database"}, "values": {"band_gap_eV": 0.89, "gap_type": "direct", "least_direct_gap_eV": 0.89}, "ground_state": {"method": "r²SCAN+rVV10", "program": "dft", "energy_above_hull_meV_per_atom": 163, "band_gap_eV": 0.13, "magnetic_order": "antiferromagnetic"}, "notes_on_the_results": {"notes": ["The remaining notes are on the crystal's structure and ground state.", "Its volume ends 8% smaller than in the measured structure from which it began. The calculation leaves out thermal and zero-point expansion."]}, "run_times": {"this_property": ["HSE06 single point with band energies, 3 runs (92 atoms, 4 k-points, spin-polarised): from 2.1 min (bands at 5 k-points) to 2.9 min (bands at 7 k-points) on 32 vCPUs (Intel Xeon), summing to 7.4 min.", "PBEsol+U single point, 2 runs (92 atoms, 4 k-points, spin-polarised): 13 to 22 s each on 16 vCPUs (Intel Xeon).", "PBEsol+U search for the lowest filling of the orbitals (92 atoms, 4 k-points, spin-polarised, light settings): 53 s on 16 vCPUs (AMD EPYC).", "Together these used 4.3 vCPU-hours."]}}